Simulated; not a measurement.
{"formula": "InGa7N8", "space_group": "Cm", "property": "point defect", "of": {"defect": "N on Ga's site", "site": ["Ga", "4b", 0.3363, 0.2496, 0.1729]}, "method": {"name": "HSE06 supercell at one k-point, with the atoms held where r²SCAN left them after a search in PBEsol, and corrected for its size", "program": "VASP 6.6.1, with our DFT code for the band gap and the permittivities, and pydefect 0.10.1 for the correction", "known_error": "This sort of defect wasn't checked systematically, but donors' levels deeper than 0.1 eV were 0.3 eV from measured ones on average, and anion vacancies' 0.5 eV."}, "notes": ["Only the nearest neighbours are listed, so longer bonds may be left out.", "The remaining notes are on the crystal's structure and ground state.", "The gap in r²SCAN is typically 20 to 30% too narrow, by our tests."], "caution": "Some of these results are doubtful; see the notes after them.", "values": {"host_band_gap_eV": 2.69, "stable_charges": [2, 1, 0, -1], "further_charges_may_be_stable": true, "transition_levels": [{"charges": "+2/+1", "above_valence_band_eV": 0.91, "below_conduction_band_eV": 1.78}, {"charges": "+1/0", "above_valence_band_eV": 1.41, "below_conduction_band_eV": 1.28}, {"charges": "0/-1", "above_valence_band_eV": 1.97, "below_conduction_band_eV": 0.72}]}, "structure": {"cell": {"a": 10.509, "b": 6.455, "c": 7.669, "beta": 133.15}, "sites": [["In", "2a", 0, 0, 0], ["Ga", "2a", 0.0865, 0, 0.6668], ["Ga", "2a", 0.501, 0, 0.0054], ["Ga", "2a", 0.578, 0, 0.6665], ["Ga", "4b", 0.2498, 0.2524, 0.5026], ["Ga", "4b", 0.3363, 0.2496, 0.1729], ["N", "2a", 0.2018, 0, 0.0009], ["N", "2a", 0.2747, 0, 0.6686], ["N", "2a", 0.69, 0, 0.0039], ["N", "2a", 0.7544, 0, 0.6489], ["N", "4b", 0.0246, 0.2636, 0.1807], ["N", "4b", 0.4376, 0.2522, 0.5038]], "relaxed_in": "r²SCAN", "starting_structure": "an ordered model of a disordered alloy, made by putting other elements into a structure from the Materials Project or the Crystallography Open Database and relaxing it with the learned potential PET-OMat"}, "ground_state": {"method": "r²SCAN", "program": "our DFT code", "energy_above_hull_meV_per_atom": 30, "magnetic_order": "none"}, "notes_on_the_results": {"notes": ["Charges from +2 to −2 were calculated, in a supercell of 64 atoms whose images lie 10.0 Å apart. There, at one mean-value k-point, away from Γ, VASP relaxed 19 defect structures with PBEsol, and then, with r²SCAN, the best at each charge that the defect held. A relaxation stops, often at its first step in the second functional, once it is predicted to gain under 4 meV more in the first or 8 meV in the second, and that gain is counted. One that runs out of steps may have up to 50 meV left. The size correction (after Kumagai and Oba) uses a static permittivity of 10.0 to 11.0 by axis. Of three sites it is on the one that is lowest at a charge of +2, by 0.21 and 0.88 eV in PBEsol. Its other charges were started only there, and on another site its levels may differ. Of the five sites that Ga has, only three were calculated.", "VASP then ran HSE06 on four of the defect's structures and on the perfect cell, with the atoms held. Those are the states that were stable in r²SCAN or might become so, and the hybrid hasn't tested any other charge. The valence-band top is the perfect cell's highest level, moved by r²SCAN's step from its k-point to the true top, and the gap of 2.7 eV is HSE06's by our DFT code.", "As the Fermi level rises through the gap, the defect's charge seems to go from +2 to +1, then 0, then −1. (+2/+1) lies 0.91 eV above the valence-band top and 1.78 eV below the conduction-band bottom. (+1/0) lies 1.41 eV above the valence-band top and 1.28 eV below the conduction-band bottom. (0/−1) lies 1.97 eV above the valence-band top and 0.72 eV below the conduction-band bottom.", "Counting from the valence-band top, the study from r²SCAN's energies, in the same gap, has (+2/+1) at 0.98 eV; (+1/0) at 1.17 eV; (0/−1) at 2.08 eV.", "At a charge of +2, it has 3 N at 1.36 to 1.40 Å, where Ga had 4 N at 1.94 to 1.98 Å, and lies 0.7 Å off the site. At a charge of +1, with one unpaired electron and 54% of the atoms' spin on one N, it has 3 N at 1.42 to 1.46 Å, where Ga had 4 N at 1.94 to 1.98 Å, and lies 0.5 Å off the site. At a charge of 0, it has 2 N at 1.37 to 1.42 Å, where Ga had 4 N at 1.94 to 1.98 Å, and lies 0.5 Å off the site. At a charge of −1, with one unpaired electron and 68% of the atoms' spin on one N, it has 2 N at 1.44 Å, where Ga had 4 N at 1.94 to 1.98 Å, and lies 0.6 Å off the site.", "At a charge of 0, HSE06 leaves a force of 1.6 eV/Å, net of any in the perfect cell, on an atom, so that state might gain up to some tenths of an eV by relaxing.", "The study in r²SCAN has these doubts, which the hybrid hasn't tested. A separate search, for the crystal's doping limits, found this defect lower, with a formation energy at the valence-band top of 3.71 eV at a charge of +3 and 3.91 eV at +2, though perhaps on another site. So a stable charge or a level may be missing or wrong here.", "HSE06 often makes so wide a gap too narrow, by a few tenths of an eV or, in the widest, by over 2 eV, so levels may lie further from one edge or both than is given, and one just inside the true gap may be missed."]}, "run_times": {"this_property": ["Our DFT code, r²SCAN single point (16 atoms, 45 k-points): 10 s on 4 vCPUs (AMD EPYC).", "Our DFT code, HSE06 single point (16 atoms, 45 k-points): 62 s on 16 vCPUs (AMD EPYC).", "Our DFT code, r²SCAN single point with band energies (16 atoms, 100 k-points, bands at 4 k-points): 15 s on 4 vCPUs (AMD EPYC).", "Our DFT code, r²SCAN DFPT Γ-point phonons, permittivity and Born charges with their ground state (16 atoms, 96 k-points, 336-point k-mesh for the density and further k-points of its own for the field's response): 2.1 min on 16 vCPUs (AMD EPYC).", "pydefect, finite-size charge corrections, 21 runs: 1 to 3 s each on 4 vCPUs, summing to 44 s.", "Its runs, timed or not, include those on the perfect crystal, and the semilocal search for the defect's structures."]}}